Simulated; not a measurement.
{"formula": "La3Ni3Cu", "space_group": "Cmcm", "property": "relaxed structure and formation energy", "method": {"name": "r²SCAN", "program": "dft", "known_error": "On alloys and other crystals with few anions or none in our tests, it missed measured formation enthalpies by 0.05 eV per atom and volumes by 1.5% on average. Its competing phases and elements may have used any of our builds. Put on one zero, their energies agreed within 0.13 meV per atom in nine of ten, but about one magnetic run in fifty ended in another state."}, "notes": ["A learned potential took the relaxation's first steps, and DFT finished it. No distortion of lower symmetry was looked for, except any that an order of spins or orbitals brings, so the crystal may be unstable against one.", "The hull is built from a list of measured and predicted phases of these elements, in the same method. Most of those were relaxed by a learned potential and then loosely by DFT, which in a few left the potential's cell as it was.", "In our tests the cohesive energies of 22 transition metals missed by 0.4 eV per atom on average, and a compound carries its elements' errors in proportion.", "The states at the Fermi level are averaged over about 0.1 eV.", "A label such as La1 counts that element's sites, in the structure's order.", "The formation energy is relative to double hcp La, ferromagnetic fcc Ni and fcc Cu.", "Our list of phases has no other structure of this formula, so none was compared."], "structure": {"cell": {"a": 4.32, "b": 9.862, "c": 13.426}, "sites": [["La", "4c", 0, -0.003, 0.25], ["La", "8f", 0, 0.2798, 0.1029], ["Ni", "4c", 0, 0.6982, 0.25], ["Ni", "8f", 0, 0.4344, 0.5815], ["Cu", "4a", 0, 0, 0]], "relaxed_in": "r²SCAN", "before_relaxation": {"source": "a calculated one from the Alexandria database", "space_group": "Cmcm", "cell": {"a": 4.297, "b": 10.186, "c": 13.303}, "sites": [["La", "4c", 0, 0.0061, 0.25], ["La", "8f", 0, 0.2868, 0.1029], ["Ni", "4c", 0, 0.7112, 0.25], ["Ni", "8f", 0, 0.4294, 0.5844], ["Cu", "4a", 0, 0, 0]]}}, "values": {"formation_energy_eV_per_atom": -0.249, "energy_above_hull_meV_per_atom": 3, "cohesive_energy_eV_per_atom": 4.48, "band_gap_eV": 0.0, "states_at_fermi_level_per_eV_per_atom": 0.7, "unenhanced_sommerfeld_coefficient_mJ_per_K2_per_mol_of_atoms": 1.64, "density_g_per_cm3": 7.62, "volume_Å3_per_atom": 20.43, "magnetic_order": "none", "dimensions_of_bonding": 3, "is_polar": false, "nearest_neighbours_Å": {"Ni–Cu": 2.51, "Ni–Ni": 2.54, "La–Ni": 2.83}, "neighbours": {"La1": "7 Ni (2 at 2.93, 1 at 2.95 and 4 at 3.20 Å), 2 Cu at 3.36 Å and 6 La (2 at 3.42 and 4 at 3.63 Å)", "La2": "6 Ni (1 at 2.83, 1 at 2.91 and 4 at 3.04 Å), 3 Cu (1 at 3.09 and 2 at 3.36 Å) and 6 La at 3.42 to 3.95 Å", "Ni1": "2 Ni at 2.61 Å (120° apart) and 7 La (2 at 2.93, 1 at 2.95 and 4 at 3.04 Å)", "Ni2": "2 Cu at 2.51 Å, 2 Ni at 2.54 and 2.61 Å and 6 La at 2.83 to 3.20 Å", "Cu": "4 Ni at 2.51 Å and 8 La (2 at 3.09 and 6 at 3.36 Å) [icosahedron]"}, "lowest_mixture_of_other_formulas": [{"formula": "LaNi", "space_group": "Cmcm", "share_of_atoms": 0.603, "formation_energy_eV_per_atom": -0.264, "structure_is_from": "the Materials Project"}, {"formula": "LaCu2", "space_group": "P6/mmm", "share_of_atoms": 0.214, "formation_energy_eV_per_atom": -0.195, "structure_is_from": "the Materials Project"}, {"formula": "La7Ni16", "space_group": "I-42m", "share_of_atoms": 0.182, "formation_energy_eV_per_atom": -0.278, "structure_is_from": "the Materials Project"}], "energy_above_that_mixture_meV_per_atom": 3}, "notes_on_the_results": {"notes": ["No lower state came from starting with parallel or opposed spins."]}, "run_times": {"relaxation_and_ground_state": ["The learned potential PET-OMat, first guess at the structure, which DFT may not use (14 atoms): 8 s on 4 vCPUs (Intel Xeon).", "r²SCAN single point, 11 runs: from 25 s (14 atoms, 120 k-points, light settings) to 3.9 min (14 atoms, 324 k-points) on 4 vCPUs, summing to 17 min.", "r²SCAN relaxation (14 atoms, 180 k-points, 6 steps): 87 s on 4 vCPUs (Intel Xeon Platinum 8488C).", "r²SCAN single point with band energies (14 atoms, 160 k-points, bands at 147 k-points): 2.1 min on 4 vCPUs (Intel Xeon Platinum 8375C).", "Together these used 83 vCPU-minutes."]}}